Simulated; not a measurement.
{"formula": "LaSiF7", "space_group": "P2_1/m", "property": "refractive index and optical absorption", "method": {"name": "r²SCAN by independent particles, moved to HSE06's gap, without excitons, local fields, phonons or spin–orbit coupling", "program": "dft", "known_error": "In our tests on 54 crystals with direct gaps over 1.2 eV, it missed the refractive index measured below the gap by 3% on average, while Abbe numbers were about a quarter too high, and absorption near the edge was often only half the measured."}, "notes": ["r²SCAN misplaces the f levels of La, so the transitions from or to them are unreliable.", "The onsets rest on HSE06's gap, which is too narrow in such halides, and leave out excitons, which lower a real edge and so take back part of that error. In our tests on five, that gap lay from 1.5 eV under the measured edge of absorption to 0.3 above it.", "Coordinates of k are in the reciprocal axes of the conventional cell.", "The remaining notes are on the crystal's structure and ground state.", "The gap of a halide in r²SCAN is typically 25 to 35% too narrow, by our tests."], "caution": "Some of these results are doubtful; see the notes after them.", "structure": {"cell": {"a": 6.22, "b": 4.983, "c": 7.948, "beta": 101.75}, "sites": [["La", "2e", 0.1689, 0.25, 0.1838], ["Si", "2e", 0.3025, 0.25, 0.7155], ["F", "2e", 0.2628, 0.25, 0.4991], ["F", "2e", 0.343, 0.25, 0.9341], ["F", "2e", 0.8862, 0.25, 0.9368], ["F", "4f", 0.108, 0.0121, 0.7067], ["F", "4f", 0.498, 0.0136, 0.7255]], "relaxed_in": "r²SCAN", "starting_structure": "a guess, made by putting other elements into another crystal's structure, and relaxing or resizing it with learned potentials"}, "values": {"refractive_index_at_long_wavelengths": 1.43, "electronic_permittivity": 2.04, "refractive_index_at_589_nm": 1.43, "refractive_index_at_589_nm_by_polarisation": {"along b": 1.43, "at 34° from c": 1.43, "at 46° from a": 1.44}, "birefringence_at_long_wavelengths": 0.019, "birefringence_at_589_nm": 0.02, "abbe_number": 130, "onset_of_direct_absorption_at_1_per_μm_eV": 9.7, "onset_above_band_gap_eV": 0.06, "onset_of_direct_absorption_at_10_per_μm_eV": 10.01, "direct_absorption_at_589_nm_per_μm": 0, "efficiency_of_an_ideal_solar_cell_0.5_μm_thick_by_direct_absorption_percent": 0.0}, "ground_state": {"method": "r²SCAN", "program": "dft", "energy_above_hull_meV_per_atom": 0, "magnetic_order": "none"}, "notes_on_the_results": {"notes": ["Every transition is moved up by 2.82 eV, which makes the least direct gap 9.64 eV, as in HSE06. That is also its band gap.", "The transition across r²SCAN's least direct gap, at the zone-boundary point k = (0.5, 0, 0), is weak: its Kane energy 2|p|²/m is 0.02 eV, as a mean over polarisations. Several states lie at each end, and the Kane energy is summed over those at one end. The first transition at that point whose mean Kane energy is 1 eV or more lies 2.79 eV higher.", "Some polarisation reaches 1 per μm at 9.66 eV, and at 9.82 eV all of them do, a spread of 0.16 eV. The first polarisation lies at 32° from c and the last at 15° from a, 85° apart.", "Up to 17 eV, the mean ε₂, smoothed, has peaks of 0.83 at 10.2 eV, 2.3 at 14.3 eV and 1.9 at 15.8 eV.", "Spin–orbit coupling, which is left out, narrows the band gap by 0.08 eV, and may move the onsets by as much."]}, "run_times": {"this_property": ["HSE06 single point with band energies (18 atoms, 24 k-points, bands at 5 k-points): 18 s on 16 vCPUs (AMD EPYC).", "r²SCAN single point with independent-particle optics, 2 runs (18 atoms, 72 k-points): 24 s (1 k-point for the optics, 64 empty bands) and 5.5 min (84 empty bands) on 4 vCPUs (AMD EPYC).", "Together these used 29 vCPU-minutes."]}}